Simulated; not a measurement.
{"formula": "CaIrAlSi2", "space_group": "I-4m2", "property": "band gap", "method": {"name": "HSE06, without phonons or spin–orbit coupling", "program": "dft", "known_error": "In our tests HSE06 closed several narrow gaps, of up to 0.3 eV, and an optical one of 0.75 eV. A zero can also be false where the real crystal has a lower symmetry."}, "structure": {"cell": {"a": 3.977, "c": 10.646}, "sites": [["Ca", "2a", 0, 0, 0], ["Ir", "2c", 0, 0.5, 0.25], ["Al", "2d", 0, 0.5, 0.75], ["Si", "4e", 0, 0, 0.3871]], "relaxed_in": "r²SCAN", "starting_structure": "a calculated one from the Alexandria database"}, "values": {"band_gap_eV": 0.0, "band_gap_with_spin_orbit_eV": null}, "ground_state": {"method": "r²SCAN", "program": "dft", "energy_above_hull_meV_per_atom": 30, "band_gap_eV": 0.0, "band_gap_with_spin_orbit_eV": 0.0, "magnetic_order": "none"}, "notes_on_the_results": {"notes": ["HSE06 with spin–orbit coupling wasn't run, since so plain a metal would have no gap with it either."]}, "run_times": {"this_property": ["HSE06 single point with band energies (5 atoms, 243 k-points, bands at 7 k-points): 14 s on 16 vCPUs (AMD EPYC)."]}}